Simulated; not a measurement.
{"formula": "BiGeTe3", "space_group": "C2/m", "property": "dielectric response", "method": {"name": "r²SCAN perturbation theory for the field, and r²SCAN+rVV10 finite displacements for the vibrations, at 0 K", "program": "dft", "known_error": "In our tests against measurements, in r²SCAN, electronic permittivities were typically 5% off (81 crystals)."}, "notes": ["HSE06, or a U, can also open a gap in a crystal that is really a metal, and an insulator's response then doesn't apply to it."], "caution": "The crystal's structure or ground state is in some doubt; see the notes after the results.", "values": {"static_permittivity": null, "electronic_permittivity": null, "ionic_permittivity": null, "refractive_index": null, "principal_refractive_indices": null, "birefringence": null, "reflectance_below_the_gap": null, "electronic_polarisability_Å3_per_formula_unit": null, "static_permittivity_tensor": null, "electronic_permittivity_tensor": null, "born_charges_e": null, "infrared_active_frequencies_cm-1": null, "permittivity_that_each_adds": null, "other_optical_frequencies_cm-1": null, "highest_polar_longitudinal_frequency_cm-1": null}, "structure": {"cell": {"a": 24.239, "b": 4.328, "c": 6.132, "beta": 93.43}, "sites": [["Bi", "4i", 0.1145, 0, 0.1841], ["Ge", "4i", 0.3049, 0, 0.2999], ["Te", "4i", 0.1154, 0, 0.6958], ["Te", "4i", 0.2918, 0, 0.7552], ["Te", "4i", 0.4795, 0, 0.7852]], "relaxed_in": "r²SCAN+rVV10", "starting_structure": "a calculated one from the Alexandria database"}, "ground_state": {"method": "r²SCAN+rVV10", "program": "dft", "energy_above_hull_meV_per_atom": 86, "magnetic_order": "none"}, "notes_on_the_results": {"notes": ["No permittivity is given. In r²SCAN+rVV10 the crystal has no gap, so it screens a steady field completely.", "The crystal has no gap in r²SCAN+rVV10, and a separate run found one of 0.16 eV in HSE06. Band gap in HSE06, with spin–orbit coupling: none, or under 0.05 eV, against 0.16 eV without it.", "The remaining notes are on the crystal's structure and ground state.", "The crystal lies 86 meV per atom above another structure of this formula, one built by analogy with a form of SnGeTe₃, in space group P-31m.", "The ground state's bands, in r²SCAN+rVV10, touch or overlap only slightly, and that functional can close a real gap.", "Spin–orbit coupling takes the ground state's density of states at the Fermi level from 0.05 to 0.08 per eV per atom."]}}